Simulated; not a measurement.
{"formula": "La3RhIn5", "space_group": "P-62m", "property": "vacancy", "of": {"defect": "In vacancy", "site": ["In", "2d", "1/3", "2/3", 0.5], "charge": 0}, "method": {"name": "r²SCAN supercell, relaxed in a fixed cell", "program": "dft", "known_error": "In 25 pure metals the vacancy's energy was 0.3 eV from the measured one on average and up to 1.1 eV off; no alloy or metallic compound was checked, and of magnetic compounds only two oxides, whose O vacancies were 0.3 and 0.9 eV too high."}, "notes": ["It is in a supercell of 54 atoms that repeats every 9.5 Å.", "In the compound the chemical potential of In is at most its element's, and wherever it is lower, the vacancy costs less by as much.", "An element's sites are numbered in the order in which the structure lists them."], "structure": {"cell": {"a": 7.645, "c": 4.766}, "sites": [["La", "3f", 0.3867, 0, 0], ["Rh", "1a", 0, 0, 0], ["In", "2d", "1/3", "2/3", 0.5], ["In", "3g", 0.7676, 0, 0.5]], "relaxed_in": "r²SCAN", "starting_structure": "a calculated one from the Alexandria database"}, "values": {"formation_energy_with_its_atom_put_in_its_element_eV": 1.53, "the_same_with_no_atom_moved_eV": 1.62, "element_as": "tetragonal In (space group I4/mmm)", "change_of_net_moment_muB": 0.0}, "ground_state": {"method": "r²SCAN", "program": "dft", "energy_above_hull_meV_per_atom": 0, "magnetic_order": "none"}, "notes_on_the_results": {"notes": ["Of the sites that DFT relaxed, the cheapest is In1.", "Relaxing moves the nearest atoms: 3 In by 0.03 Å inwards; 6 La by 0.06 Å inwards.", "A learned potential (PET-OMat) gave DFT its first guesses, and found no other low minimum by pushing the atoms around this vacancy. Also relaxed: In2 from its first guess, 0.21 eV higher (its largest move is Rh's 0.35 Å); In2 from a pushed guess, 0.77 eV higher (its largest move is Rh's 2.78 Å and its shortest new contact is In–Rh at 2.96 Å). That comparison is only on the relaxation's coarser k-points."]}, "run_times": {"this_property": ["The learned potential PET-OMat, relaxations of a supercell with a vacancy (53 atoms, 2 defect positions): 38 s on 16 vCPUs (AMD EPYC).", "r²SCAN relaxation in a fixed cell, 5 runs (12 k-points): from 39 s (53 atoms, 5 steps) to 75 s (53 atoms, 8 steps) on 16 vCPUs (AMD EPYC), summing to 4.8 min.", "r²SCAN single point, 11 runs (53 atoms): from 17 s (12 k-points) to 2.1 min (12 k-points, spin-polarised) on 16 vCPUs, summing to 13 min.", "r²SCAN single point, 2 runs (9 atoms): 26 s (72 k-points) and 98 s (900 k-points) on 4 vCPUs (Intel Xeon).", "Together these used 5.1 vCPU-hours.", "Its runs, timed or not, include those on the perfect crystal, but not any shared ones behind its element's energy."]}}